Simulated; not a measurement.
{"formula": "VO(OH)2", "space_group": "C2/c", "property": "shifts of the vibrations at Γ with pressure", "method": {"name": "harmonic modes at Γ, from force constants by displacements in r²SCAN+U+rVV10, in cells with 2% less and more volume, with the shape and atoms relaxed, in the same magnetic order", "program": "The DFT code, with our own scripts for the modes and their slopes", "known_error": "We haven't tested a magnet's slopes against measurement, but in 14 insulators without moments, half of 62 measured slopes, all under 10 cm⁻¹ per GPa, were met within 0.4."}, "notes": ["A Grüneisen parameter is −d ln ν/d ln V, and a slope is that times the frequency over the bulk modulus, both at zero pressure and 0 K.", "In our tests, two codes' Grüneisen parameters differed by up to 0.15 for lines above 170 cm⁻¹, and mostly by up to 0.4 for those from 90 to 150, and none under 90 was compared. For a line near 90 cm⁻¹ that pressure softens fast, they were −5.9 and −4.4.", "Polar modes are taken at their transverse frequencies.", "The cell's angles change too, so the axes' changes needn't add up to the volume's.", "The remaining notes are on the crystal's structure and ground state.", "r²SCAN+U+rVV10 can choose the wrong magnetic order, or give one to a crystal that really has none.", "A U can give moments to a compound with one d electron that really has none, as it does the metal SrVO₃, and VO₂, whose ions really pair."], "caution": "The crystal's structure or ground state is in some doubt; see the notes after the results.", "values": {"highest_mode_slope_cm-1_per_GPa": -48.4, "highest_mode_gruneisen_parameter": -1.21, "least_gruneisen_parameter_of_modes_from_50_cm-1": -1.71, "modes": [{"frequency_cm-1": 116, "symmetry": "Bg", "allowed_in": "Raman", "gruneisen_parameter": -0.5, "slope_cm-1_per_GPa": -0.7, "kinetic_energy_and_motion": "O 66%, V 31%"}, {"frequency_cm-1": 188, "symmetry": "Ag", "allowed_in": "Raman", "gruneisen_parameter": 0.09, "slope_cm-1_per_GPa": 0.2, "kinetic_energy_and_motion": "V 77%, O 22%"}, {"frequency_cm-1": 247, "symmetry": "Ag", "allowed_in": "Raman", "gruneisen_parameter": 0.34, "slope_cm-1_per_GPa": 1.1, "kinetic_energy_and_motion": "O 91%; shifts OH groups"}, {"frequency_cm-1": 258, "symmetry": "Bg", "allowed_in": "Raman", "gruneisen_parameter": 0.66, "slope_cm-1_per_GPa": 2.2, "kinetic_energy_and_motion": "O 89%"}, {"frequency_cm-1": 259, "symmetry": "Bu", "allowed_in": "infrared", "gruneisen_parameter": 0.44, "slope_cm-1_per_GPa": 1.5, "kinetic_energy_and_motion": "O 88%"}, {"frequency_cm-1": 292, "symmetry": "Bu", "allowed_in": "infrared", "gruneisen_parameter": 0.18, "slope_cm-1_per_GPa": 0.7, "kinetic_energy_and_motion": "O 85%"}, {"frequency_cm-1": 302, "symmetry": "Bg", "allowed_in": "Raman", "gruneisen_parameter": 0.23, "slope_cm-1_per_GPa": 0.9, "kinetic_energy_and_motion": "V 51%, O 48%"}, {"frequency_cm-1": 331, "symmetry": "Au", "allowed_in": "infrared", "gruneisen_parameter": 0.22, "slope_cm-1_per_GPa": 0.9, "kinetic_energy_and_motion": "O 65%, V 26%; shifts OH groups"}, {"frequency_cm-1": 341, "symmetry": "Bg", "allowed_in": "Raman", "gruneisen_parameter": 1.19, "slope_cm-1_per_GPa": 5.3, "kinetic_energy_and_motion": "O 51%, V 47%"}, {"frequency_cm-1": 365, "symmetry": "Bu", "allowed_in": "infrared", "gruneisen_parameter": 1.86, "slope_cm-1_per_GPa": 8.8, "kinetic_energy_and_motion": "O 89%; shifts OH groups"}, {"frequency_cm-1": 417, "symmetry": "Bg", "allowed_in": "Raman", "gruneisen_parameter": 0.82, "slope_cm-1_per_GPa": 4.4, "kinetic_energy_and_motion": "O 77%, V 20%; shifts OH groups"}, {"frequency_cm-1": 433, "symmetry": "Bg", "allowed_in": "Raman", "gruneisen_parameter": 0.99, "slope_cm-1_per_GPa": 5.6, "kinetic_energy_and_motion": "O 84%; shifts OH groups"}, {"frequency_cm-1": 438, "symmetry": "Ag", "allowed_in": "Raman", "gruneisen_parameter": 0.69, "slope_cm-1_per_GPa": 3.9, "kinetic_energy_and_motion": "O 97%; shifts OH groups"}, {"frequency_cm-1": 449, "symmetry": "Bu", "allowed_in": "infrared", "gruneisen_parameter": 0.92, "slope_cm-1_per_GPa": 5.3, "kinetic_energy_and_motion": "O 59%, V 35%; shifts OH groups"}, {"frequency_cm-1": 465, "symmetry": "Au", "allowed_in": "infrared", "gruneisen_parameter": 1.69, "slope_cm-1_per_GPa": 10.2, "kinetic_energy_and_motion": "O 95%; shifts OH groups"}, {"frequency_cm-1": 531, "symmetry": "Au", "allowed_in": "infrared", "gruneisen_parameter": 0.65, "slope_cm-1_per_GPa": 4.5, "kinetic_energy_and_motion": "O 94%; shifts OH groups"}, {"frequency_cm-1": 543, "symmetry": "Bg", "allowed_in": "Raman", "gruneisen_parameter": 1.25, "slope_cm-1_per_GPa": 8.8, "kinetic_energy_and_motion": "O 68%, V 29%; shifts OH groups"}, {"frequency_cm-1": 543, "symmetry": "Ag", "allowed_in": "Raman", "gruneisen_parameter": 1.2, "slope_cm-1_per_GPa": 8.4, "kinetic_energy_and_motion": "O 95%; shifts OH groups"}, {"frequency_cm-1": 564, "symmetry": "Bu", "allowed_in": "infrared", "gruneisen_parameter": 1.04, "slope_cm-1_per_GPa": 7.6, "kinetic_energy_and_motion": "O 67%, V 29%; shifts OH groups"}, {"frequency_cm-1": 791, "symmetry": "Au", "allowed_in": "infrared", "gruneisen_parameter": 1.43, "slope_cm-1_per_GPa": 14.6, "kinetic_energy_and_motion": "H 91%; turns OH groups"}, {"frequency_cm-1": 794, "symmetry": "Ag", "allowed_in": "Raman", "gruneisen_parameter": 1.31, "slope_cm-1_per_GPa": 13.4, "kinetic_energy_and_motion": "H 91%; turns OH groups"}, {"frequency_cm-1": 851, "symmetry": "Au", "allowed_in": "infrared", "gruneisen_parameter": -0.22, "slope_cm-1_per_GPa": -2.4, "kinetic_energy_and_motion": "O 80%, V 20%; stretches V–O"}, {"frequency_cm-1": 861, "symmetry": "Ag", "allowed_in": "Raman", "gruneisen_parameter": -0.23, "slope_cm-1_per_GPa": -2.6, "kinetic_energy_and_motion": "O 78%, V 20%; stretches V–O"}, {"frequency_cm-1": 1023, "symmetry": "Au", "allowed_in": "infrared", "gruneisen_parameter": 0.81, "slope_cm-1_per_GPa": 10.7, "kinetic_energy_and_motion": "H 97%; turns OH groups"}, {"frequency_cm-1": 1048, "symmetry": "Ag", "allowed_in": "Raman", "gruneisen_parameter": 0.85, "slope_cm-1_per_GPa": 11.6, "kinetic_energy_and_motion": "H 97%; turns OH groups"}, {"frequency_cm-1": 1085, "symmetry": "Bu", "allowed_in": "infrared", "gruneisen_parameter": 0.96, "slope_cm-1_per_GPa": 13.6, "kinetic_energy_and_motion": "H 91%; turns OH groups"}, {"frequency_cm-1": 1149, "symmetry": "Bg", "allowed_in": "Raman", "gruneisen_parameter": 1.13, "slope_cm-1_per_GPa": 16.9, "kinetic_energy_and_motion": "H 93%; turns OH groups"}, {"frequency_cm-1": 1237, "symmetry": "Bu", "allowed_in": "infrared", "gruneisen_parameter": 1.5, "slope_cm-1_per_GPa": 24.1, "kinetic_energy_and_motion": "H 97%; turns OH groups"}, {"frequency_cm-1": 1242, "symmetry": "Bg", "allowed_in": "Raman", "gruneisen_parameter": 1.28, "slope_cm-1_per_GPa": 20.5, "kinetic_energy_and_motion": "H 96%; turns OH groups"}, {"frequency_cm-1": 2928, "symmetry": "Ag", "allowed_in": "Raman", "gruneisen_parameter": -1.71, "slope_cm-1_per_GPa": -65.1, "kinetic_energy_and_motion": "H 93%; stretches O–H"}, {"frequency_cm-1": 2928, "symmetry": "Au", "allowed_in": "infrared", "gruneisen_parameter": -1.71, "slope_cm-1_per_GPa": -65.0, "kinetic_energy_and_motion": "H 93%; stretches O–H"}, {"frequency_cm-1": 3092, "symmetry": "Bu", "allowed_in": "infrared", "gruneisen_parameter": -1.22, "slope_cm-1_per_GPa": -48.9, "kinetic_energy_and_motion": "H 94%; stretches O–H"}, {"frequency_cm-1": 3096, "symmetry": "Bg", "allowed_in": "Raman", "gruneisen_parameter": -1.21, "slope_cm-1_per_GPa": -48.4, "kinetic_energy_and_motion": "H 94%; stretches O–H"}], "bulk_modulus_GPa": 77, "percent_change_of_axes_for_1_percent_of_volume": {"a": 0.43, "b": 0.26, "c": 0.21}}, "structure": {"cell": {"a": 10.465, "b": 3.845, "c": 6.004, "beta": 124.03}, "sites": [["V", "4e", 0, 0.0841, 0.25], ["O", "4e", 0, 0.5071, 0.25], ["O", "8f", 0.1484, 0.002, 0.1455], ["H", "8f", 0.2251, 0.1898, 0.7387]], "relaxed_in": "r²SCAN+U+rVV10 (U = 1 eV on V)", "starting_structure": "a calculated one from the Materials Project"}, "ground_state": {"method": "r²SCAN+U+rVV10", "program": "dft", "energy_above_hull_meV_per_atom": 0, "magnetic_order": "ferromagnetic", "kind_of_order_is_decided_in_this_method": false}, "notes_on_the_results": {"notes": ["A separate calculation of its harmonic spectrum, by frozen waves, found no imaginary mode at its own wavevectors.", "The remaining notes are on the crystal's structure and ground state.", "The magnetic order is undecided, since the lowest states are too close to rank with confidence.", "The gap depends on the order: in r²SCAN+U+rVV10 and on the same k-points, another state, with opposed spins and no net moment, has a gap that is 0.28 eV wider."]}, "run_times": {"this_property": ["r²SCAN+U+rVV10 relaxation in a fixed cell, 9 runs (12 atoms, 360 k-points, spin-polarised): from 12 s (1 step) to 27 s (5 steps) on 16 vCPUs (AMD EPYC), summing to 2.7 min.", "r²SCAN+U+rVV10 finite-difference Γ-point phonons with their ground state, 3 runs (12 atoms, 135 k-points, spin-polarised): 96 s to 2.4 min each on 16 vCPUs (Intel Xeon), summing to 6.3 min.", "Together these used 2.4 vCPU-hours."]}}